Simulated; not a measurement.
{"formula": "C6H13N3O2S", "space_group": "P-1", "property": "band gap", "method": {"name": "HSE06, without phonons or spin–orbit coupling, but for the values that name the coupling", "program": "dft", "known_error": "In our tests on crystals of molecules or rare-gas atoms, HSE06's gap was 2 to 4.6 eV narrower than our G₀W₀'s and 3.8 narrower than one measured band gap, though 0.3 above one edge of absorption."}, "notes": ["HSE06's band edges were sought on its k-mesh, at points where the ground state's bands lie at or near their edges, and where its own levels pointed to a narrower gap. So a place that symmetry doesn't fix is usually taken from those bands, and is only rough.", "Coordinates of k are in the reciprocal axes of the conventional cell."], "values": {"band_gap_eV": 5.46, "gap_type": "indirect", "valence_top_at": "zone-boundary point k = (0, 0, 0.5)", "conduction_bottom_at": "near k = (0.32, 0.09, 0.14)", "least_direct_gap_eV": 5.52, "least_direct_gap_at": "zone-boundary point k = (0, 0, 0.5)", "band_gap_with_spin_orbit_eV": 5.46}, "structure": {"cell": {"a": 5.836, "b": 7.071, "c": 11.113, "alpha": 75.51, "beta": 84.07, "gamma": 80.17}, "sites": [["C", "2i", 0.0064, 0.2469, 0.3586], ["C", "2i", 0.2684, 0.349, 0.0101], ["C", "2i", 0.2773, 0.7771, 0.2267], ["C", "2i", 0.3017, 0.3158, 0.5083], ["C", "2i", 0.3279, 0.8258, 0.0248], ["C", "2i", 0.4803, 0.3285, 0.802], ["H", "2i", -0.0062, 0.5982, 0.6899], ["H", "2i", 0.0281, 0.8406, 0.7036], ["H", "2i", 0.1205, 0.7676, 0.5616], ["H", "2i", 0.1187, 0.982, 0.8902], ["H", "2i", 0.1308, 0.2633, 0.007], ["H", "2i", 0.1643, 0.29, 0.5825], ["H", "2i", 0.2063, 0.5055, 0.9729], ["H", "2i", 0.2728, 0.4676, 0.4521], ["H", "2i", 0.309, 0.3271, 0.1067], ["H", "2i", 0.345, 0.2644, 0.7714], ["H", "2i", 0.3908, 0.8675, 0.8342], ["H", "2i", 0.4731, 0.279, 0.5464], ["H", "2i", 0.4632, 0.487, 0.7578], ["O", "2i", 0.1899, 0.7785, 0.3324], ["O", "2i", 0.4607, 0.1999, 0.3025], ["N", "2i", 0.1744, 0.8653, 0.1187], ["N", "2i", 0.2783, 0.8942, 0.9068], ["N", "2i", 0.4735, 0.2903, 0.9361], ["S", "2i", 0.2906, 0.1473, 0.4137]], "relaxed_in": "r²SCAN+rVV10", "starting_structure": "a measured one from the Crystallography Open Database"}, "ground_state": {"method": "r²SCAN+rVV10", "program": "dft", "energy_above_hull_meV_per_atom": 168, "band_gap_eV": 4.4, "magnetic_order": "none"}, "notes_on_the_results": {"notes": ["Spin–orbit coupling doesn't change the gap in r²SCAN on this structure, and so is taken not to change HSE06's.", "The remaining notes are on the crystal's structure and ground state.", "Its volume ends 6% smaller than in the measured structure from which it began. The calculation leaves out thermal and zero-point expansion."]}, "run_times": {"this_property": ["HSE06 single point with band energies (50 atoms, 18 k-points, bands at 7 k-points): 23 s on 16 vCPUs (AMD EPYC).", "r²SCAN single point, 2 runs (50 atoms): 9 s (24 k-points) and 17 s (108 k-points) on 16 vCPUs (AMD EPYC).", "r²SCAN single point with band energies, 2 runs (50 atoms, 24 k-points): 11 s (bands at 38 k-points) and 22 s (bands at 108 k-points) on 16 vCPUs (AMD EPYC).", "r²SCAN+SOC single point with band energies (50 atoms, 24 k-points, with a search for the band edges over many further k-points): 17 s on 16 vCPUs (AMD EPYC).", "Together these used 26 vCPU-minutes.", "Of these, the runs added for a study of the band edges with spin–orbit coupling (methods run: r²SCAN, r²SCAN+SOC) used 20 vCPU-minutes.", "A calculation may also rest on runs that weren't added for it."]}}